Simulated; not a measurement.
{"formula": "Sr3YTi2O9", "space_group": "P-3m1", "property": "orbital make-up of the electronic states", "method": {"name": "r²SCAN, with Löwdin's projections of the states", "program": "our DFT code", "known_error": "In our tests on 61 crystals, our DFT code and VASP agreed within 0.05 eV on a centre and 1 point on a share nine times in ten, but another choice of orbitals often changes a share by 10 to 60% of itself, and typically moves a centre by 0.1 eV, or by 0.3 for an early metal's d and 0.7 for a metal's p."}, "notes": ["Our DFT code projects the states on free atoms' orbitals, made orthogonal by Löwdin's method, and our own script averages over energy, so counts and shares are approximate.", "A shell's centre is the mean energy of the middle 80% of its filled states, over all its element's atoms, and its marks are the means around their 10% and 90% points. Its count includes its share of the bonds, so a formally empty shell has one too.", "What a shell has below the lowest energy that is counted, as in the 2s bands of N, O and F, is left out, so its count can be short.", "Energies are from the Fermi level, and states are counted down to −12 eV. A shell may have gaps between its marks, so its centre is a mean and needn't be a level. Weight in a distant band can pull a mark far out, and the centre too.", "Densities of states are of both spins, and are converged to about 5%, except beside narrow peaks and in dips. Those at the Fermi level are averaged over about 0.1 eV, so beside a steep edge they take in its tail.", "The rest of the states lies in shells that aren't named, such as most elements' outer s, or in no orbital, as between the atoms. Most metals' empty p shells aren't projected on, so their neighbours' counts and shares take in part of that weight.", "The empty d shell of Sr is projected on for the shares, and not for the counts.", "The d shells of Sr and Y are wide enough to take in part of the neighbours' states, so their weight in the filled states and at the Fermi level can be too high.", "The remaining notes are on the crystal's structure and ground state.", "r²SCAN can give a metal moments that are too large, or that the real one lacks, and can choose the wrong order."], "caution": "The crystal's structure or ground state is in some doubt; see the notes after the results.", "structure": {"cell": {"a": 5.701, "c": 7.176}, "sites": [["Sr", "1a", 0, 0, 0], ["Sr", "2d", "1/3", "2/3", 0.2968], ["Y", "1b", 0, 0, 0.5], ["Ti", "2d", "1/3", "2/3", 0.8311], ["O", "3e", 0.5, 0, 0], ["O", "6i", 0.1736, 0.8264, 0.6897]], "relaxed_in": "r²SCAN", "starting_structure": "a calculated one from the Alexandria database"}, "values": {"filled_shells": {"Y 4d": {"electrons_per_atom": 1.3, "centre_eV": -2.61, "lower_mark_eV": -3.7, "upper_mark_eV": -1.1}, "Ti 3d": {"electrons_per_atom": 2.0, "centre_eV": -3.0, "lower_mark_eV": -3.7, "upper_mark_eV": -1.8}, "O 2p": {"electrons_per_atom": 5.0, "centre_eV": -1.91, "lower_mark_eV": -3.5, "upper_mark_eV": -0.5}}, "states_at_the_fermi_level_per_eV_per_atom": 0.3, "mean_states_per_eV_per_atom_in_ranges_from_the_fermi_level": {"−1.5 to 0 eV": 0.88, "−0.3 to 0 eV": 0.46, "0 to 0.3 eV": 0.22, "0 to 1.5 eV": 0.045}, "shares_at_the_fermi_level_percent": {"O 2p": 96, "Sr 4d": 2, "the rest": 1}, "states_at_the_fermi_level_per_eV_per_atom_of_its_element": {"Sr 4d": 0.032, "Y 4d": 0.007, "Ti 3d": 0.003, "O 2p": 0.48}}, "ground_state": {"method": "r²SCAN", "program": "our DFT code", "energy_above_hull_meV_per_atom": 104, "magnetic_order": "ferromagnetic", "kind_of_order_is_decided_in_this_method": false}, "notes_on_the_results": {"notes": ["Within 1.5 eV of the Fermi level the density of states, per eV and atom and averaged over about 0.1 eV, is highest (1.25) at −0.65 eV. It stays above half of that from −1.78 to −0.23 eV, which reaches beyond those 1.5 eV. Within 1.5 eV of the Fermi level it is lowest (0.000) at the upper end of that range.", "The remaining notes are on the crystal's structure and ground state.", "The magnetic order is undecided, since the lowest states are too close to rank with confidence.", "The ground state's Fermi level lies about 0.3 eV below a gap of about 3.0 eV, with 1 hole between them for every 15 atoms. The crystal's carriers and moments are those of holes in its anions' p bands. A functional without exact exchange spreads such holes too far, and so can a hybrid on the same symmetric structure. A real crystal would probably trap them, on single anions or in bonds between two, and not be a magnetic metal."]}, "run_times": {"this_property": ["Our DFT code, r²SCAN single point with density of states, 2 runs (15 atoms, 245 k-points, 1,521-point k-mesh for the density of states, spin-polarised): 50 to 52 s each on 16 vCPUs (Intel Xeon).", "Of these, the runs added for the analysis of the shells (methods run: r²SCAN) used 14 vCPU-minutes.", "Of these, the runs added for the analysis of the Fermi level (methods run: r²SCAN) used 13 vCPU-minutes.", "A calculation may also rest on runs that weren't added for it."]}}